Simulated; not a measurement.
{"formula": "LaOF", "space_group": "R-3m", "property": "point defect", "of": {"defect": "F vacancy"}, "method": {"name": "DD-RSH-CAM supercell at one k-point, with the atoms held where r²SCAN left them after a search in PBEsol, and corrected for its size", "program": "VASP 6.6.1, with our DFT code for the band gap and the permittivities, and pydefect 0.10.1 for the correction", "known_error": "Seven anion vacancies' levels were 0.2 eV from measured ones on average."}, "notes": ["Charges from +1 to −1 were calculated, in a supercell of 66 atoms whose images lie 10.7 Å apart. There, at one mean-value k-point, away from Γ, VASP relaxed six defect structures with PBEsol, and then, with r²SCAN, the best at each charge that the defect held. A relaxation stops, often at its first step in the second functional, once it is predicted to gain under 4 meV more in the first or 8 meV in the second, and that gain is counted. One that runs out of steps may have up to 50 meV left. The size correction (after Kumagai and Oba) uses a static permittivity of 12.7 to 14.7 by axis.", "In our tests on nine oxides of Zn, Cd or main-group metals, DD-RSH-CAM's gap was always wider than the measured one, by 0.7 eV on average. So this gap may be too wide, and levels may lie nearer one edge or both than is given.", "The remaining notes are on the crystal's structure and ground state.", "The gap in r²SCAN is typically 20 to 30% too narrow, by our tests."], "caution": "Some of these results are doubtful; see the notes after them.", "structure": {"cell": {"a": 4.049, "c": 20.224}, "sites": [["La", "6c", 0, 0, 0.2419], ["O", "6c", 0, 0, 0.1228], ["F", "6c", 0, 0, 0.3706]], "relaxed_in": "r²SCAN", "starting_structure": "a calculated one from the Materials Project"}, "values": {"host_band_gap_eV": 7.54, "stable_charges": [1, 0, -1], "transition_levels": [{"charges": "+1/0", "above_valence_band_eV": 5.52, "below_conduction_band_eV": 2.02}, {"charges": "0/-1", "above_valence_band_eV": 6.49, "below_conduction_band_eV": 1.05}]}, "ground_state": {"method": "r²SCAN", "program": "our DFT code", "energy_above_hull_meV_per_atom": 0, "magnetic_order": "none"}, "notes_on_the_results": {"notes": ["VASP then ran DD-RSH-CAM on three of the defect's structures and on the perfect cell, with the atoms held. Those are the states that were stable in r²SCAN or might become so, and the hybrid hasn't tested any other charge. The valence-band top is the perfect cell's highest level, moved by r²SCAN's step from its k-point to the true top, and the gap of 7.5 eV is DD-RSH-CAM's by our DFT code. DD-RSH-CAM's share of exact exchange falls from 100% at short range to 29% at long range, which is the inverse of the crystal's electronic permittivity, and is half way between at 0.3 Å.", "As the Fermi level rises through the gap, the defect's charge goes from +1 to 0, then −1. (+1/0) lies 5.52 eV above the valence-band top and 2.02 eV below the conduction-band bottom. (0/−1) lies 6.49 eV above the valence-band top and 1.05 eV below the conduction-band bottom.", "Counting from the valence-band top, the study from r²SCAN's energies, in HSE06's gap of 5.9 eV, has (+1/0) at 4.28 eV; (0/−1) at 5.30 eV. That puts (+1/0) 1.57 eV and (0/−1) 0.56 eV below HSE06's conduction-band bottom.", "At a charge of +1, its 4 nearest La (at first 2.59 Å away) move about 0.1 Å outwards, its 3 nearest F (at first 2.78 Å away) move about 0.2 Å inwards, and its 3 nearest O (at first 2.91 Å away) move about 0.1 Å inwards. At a charge of 0, with one unpaired electron and 77% of the atoms' spin on four La, its 4 nearest La (at first 2.59 Å away) move by under 0.05 Å on average, its 3 nearest F (at first 2.78 Å away) move by under 0.05 Å on average, and its 3 nearest O (at first 2.91 Å away) move by under 0.05 Å on average. At a charge of −1, its 4 nearest La (at first 2.59 Å away) move about 0.05 Å inwards, its 3 nearest F (at first 2.78 Å away) move about 0.05 Å outwards, and its 3 nearest O (at first 2.91 Å away) move about 0.05 Å outwards.", "Much of the conduction-band bottom lies on La, whose 4f levels r²SCAN misplaces, so the defect's levels are less sure than usual."]}, "run_times": {"this_property": ["Our DFT code, r²SCAN DFPT permittivity and Born charges with their ground state (6 atoms, 108 k-points, further k-points of its own for the field's response): 14 s on 4 vCPUs (AMD EPYC).", "Our DFT code, RPA@r²SCAN dielectric matrix at one q-point with its ground state (6 atoms, 4 k-points, 859 empty bands, 150 eV screening cutoff): 8 s on 4 vCPUs (AMD EPYC).", "Our DFT code, DD-RSH-CAM single point (6 atoms, 64 k-points): 13 s on 16 vCPUs (AMD EPYC).", "Our DFT code, DD-RSH-CAM's screened stand-in single point with band energies (6 atoms, 64 k-points, bands at 1 k-point): 21 s on 16 vCPUs (AMD EPYC).", "Our DFT code, r²SCAN single point (6 atoms, 108 k-points): 5 s on 4 vCPUs (AMD EPYC).", "Our DFT code, HSE06 single point with band energies (6 atoms, 64 k-points, bands at 1 k-point): 16 s on 16 vCPUs (AMD EPYC).", "Our DFT code, r²SCAN single point with band energies (6 atoms, 196 k-points, bands at 4 k-points): 5 s on 4 vCPUs (AMD EPYC).", "Our DFT code, r²SCAN DFPT Γ-point phonons, permittivity and Born charges with their ground state (6 atoms, 108 k-points, further k-points of its own for the field's response): 23 s on 4 vCPUs (AMD EPYC).", "pydefect, finite-size charge corrections, 7 runs: 2 s each on 4 vCPUs, summing to 14 s.", "Its runs, timed or not, include those on the perfect crystal, and the semilocal search for the defect's structures."]}}